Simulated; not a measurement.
{"formula": "Rb2NaNpBr6", "space_group": "P2_1/c", "property": "magnetic ground state among collinear orders", "method": {"name": "r²SCAN+U (U = 1 eV on Np)", "program": "dft", "known_error": "Our tests don't give its error for the magnetic order of a compound of Np or Pu, and it can choose the wrong order, or give one to a crystal that really has none."}, "notes": ["The moments are spins alone, and a site's is that within a sphere whose radius is about 0.4 of its atom's shortest bond.", "The values with spin–orbit coupling rest on a further run, with no atom moved and the spins started along c. All the others leave it out. A small change in an actinide's spin doesn't show that the coupling matters little.", "The moments on neptunium are the spins alone, without the orbital moment, which opposes the spin and is usually as large or larger. The real moments on neptunium, and their order, may be quite different, or they may vanish.", "With spin–orbit coupling a gap in r²SCAN+U is usually too narrow, so it needn't be nearer the real one than the gap without."], "caution": "Some of these results are doubtful; see the notes after them.", "structure": {"cell": {"a": 7.783, "b": 8.259, "c": 13.646, "beta": 124.29}, "sites": [["Rb", "4e", 0.2264, 0.0722, 0.7505], ["Na", "2a", 0, 0, 0], ["Np", "2d", 0.5, 0, 0.5], ["Br", "4e", 0.1509, 0.1962, 0.4526], ["Br", "4e", 0.2659, 0.7033, 0.4568], ["Br", "4e", 0.3406, 0.0225, 0.2508]], "relaxed_in": "r²SCAN+U (U = 1 eV on Np)", "starting_structure": "a calculated one from the Alexandria database"}, "values": {"magnetic_order": "ferromagnetic", "kind_of_order_is_decided_in_this_method": false, "net_moment_μB_per_formula_unit": 4.0, "magnetisation_T": 0.13, "site_moments_μB": {"Np": 3.77}, "with_spin_orbit": {"sizes_of_spin_moments_μB": {"Np": 3.65}, "net_spin_moment_μB_per_formula_unit": 3.88}, "without_it_on_the_same_k_points": {"sizes_of_spin_moments_μB": {"Np": 3.77}, "net_spin_moment_μB_per_formula_unit": 4.0}, "list_of_orders": [{"order": "parallel spins", "energy_meV_per_magnetic_atom": 0}, {"order": "spins opposed in all of the Np–Np pairs at 7.78 Å and none at 7.98 Å", "energy_meV_per_magnetic_atom": 0.1}, {"order": "spins opposed in all of the Np–Np pairs at 7.78 Å and all at 7.98 Å", "energy_meV_per_magnetic_atom": 0.1}, {"order": "spins opposed in none of the Np–Np pairs at 7.78 Å and half at 7.98 Å", "energy_meV_per_magnetic_atom": 0.1}]}, "ground_state": {"method": "r²SCAN+U", "program": "dft", "energy_above_hull_meV_per_atom": 16}, "notes_on_the_results": {"notes": ["By their coarse meshes of k-points, the list's energies can be several meV off.", "The magnetic order is undecided, since the lowest states are too close to rank with confidence. One of them has opposed spins and no net moment, and the values are for another. The spins lie 7.8 Å or more apart and hardly couple, so they would be paramagnetic at all but the lowest temperatures.", "This is the lowest state found from six collinear starts. The list's distances and energies, per Np, are from rougher runs with fewer k-points, on the structure relaxed from parallel spins. The list leaves out further states, from +0.1 up.", "The electrons with a U may settle in several states, and this is the lowest that a search found in this cell."]}}